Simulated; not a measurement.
{"formula": "Pb4SeS3", "space_group": "Cmmm", "property": "orbital make-up of the electronic states", "method": {"name": "r²SCAN+rVV10, with Löwdin's projections of the states", "program": "our DFT code", "known_error": "In our tests on 61 crystals, our DFT code and VASP agreed within 0.05 eV on a centre and 1 point on a share nine times in ten, but another choice of orbitals often changes a share by 10 to 60% of itself, and typically moves a centre by 0.1 eV, or by 0.3 for an early metal's d and 0.7 for a metal's p."}, "notes": ["Our DFT code projects the states on free atoms' orbitals, made orthogonal by Löwdin's method, and our own script averages over energy, so counts and shares are approximate.", "A shell's centre is the mean energy of the middle 80% of its filled states, over all its element's atoms, and its marks are the means around their 10% and 90% points. Its count includes its share of the bonds, so a formally empty shell has one too.", "Energies are from the valence-band top, and states are counted down to −17 eV. A shell may have gaps between its marks, so its centre is a mean and needn't be a level. Weight in a distant band can pull a mark far out, and the centre too.", "The shares of the highest filled and the lowest empty state are means over any states that are degenerate with them. Those within 0.3 eV can differ, since a flatter band nearby can outweigh that state.", "The rest of the states lies in shells that aren't named, such as most elements' outer s, or in no orbital, as between the atoms.", "These states are calculated without spin–orbit coupling, which would split Pb 6p and Se 4p, and could mix or swap the make-up of the band edges.", "The remaining notes are on the crystal's structure and ground state.", "Without spin–orbit coupling, the gap in r²SCAN+rVV10 of a compound of Pb, Bi or Po can be far wider than the real one, as it is in PbTe and Bi₂Te₃.", "With spin–orbit coupling a gap in r²SCAN+rVV10 is usually too narrow, so it needn't be nearer the real one than the gap without."], "structure": {"cell": {"a": 8.473, "b": 11.985, "c": 4.237}, "sites": [["Pb", "4g", 0.2437, 0, 0], ["Pb", "4j", 0, 0.247, 0.5], ["Se", "2c", 0.5, 0, 0.5], ["S", "2d", 0, 0, 0.5], ["S", "4e", 0.25, 0.25, 0]], "relaxed_in": "r²SCAN+rVV10", "starting_structure": "a calculated one from the Alexandria database"}, "values": {"filled_shells": {"Pb 6s": {"electrons_per_atom": 1.9, "centre_eV": -7.52, "lower_mark_eV": -9.8, "upper_mark_eV": -1.7}, "Pb 6p": {"electrons_per_atom": 1.5, "centre_eV": null, "lower_mark_eV": null, "upper_mark_eV": -1.8}, "Se 4p": {"electrons_per_atom": 4.6, "centre_eV": -2.64, "lower_mark_eV": -6.0, "upper_mark_eV": -1.1}, "S 3p": {"electrons_per_atom": 4.7, "centre_eV": -2.75, "lower_mark_eV": -5.7, "upper_mark_eV": -1.1}}, "shares_within_0.3_eV_of_the_valence_band_top_percent": {"S 3p": 45, "Pb 6s": 25, "Se 4p": 19, "Pb 6p": 8, "the rest": 3}, "shares_within_0.3_eV_of_the_conduction_band_bottom_percent": {"Pb 6p": 70, "S 3p": 5, "Pb 6s": 2, "Se 4p": 1, "the rest": 23}, "shares_of_the_highest_filled_state_percent": {"S 3p": 44, "Pb 6s": 29, "Se 4p": 26, "the rest": 2}, "shares_of_the_lowest_empty_state_percent": {"Pb 6p": 75, "the rest": 25}}, "ground_state": {"method": "r²SCAN+rVV10", "program": "our DFT code", "energy_above_hull_meV_per_atom": 5, "magnetic_order": "none"}, "notes_on_the_results": {"notes": ["Part of Pb 6p lies far down, among the s bands, which pull its lower mark down to −13.0 eV, and can pull its centre too, which comes out at −4.50 eV, so neither is given as a value."]}, "run_times": {"this_property": ["Our DFT code, r²SCAN+rVV10 single point with density of states (8 atoms, 175 k-points, 832-point k-mesh for the density of states): 16 s on 16 vCPUs (Intel Xeon)."]}}